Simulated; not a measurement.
{"film": "amorphous In–Ga–Zn oxide (In:Ga:Zn = 2:1:3)", "defect": "one added H", "method": "Plane-wave PAW DFT in VASP 6.6.1, with the potentials In_d, Ga_d_GW, Zn, O and H, at 450 eV, in a periodic amorphous cell of about 72 metal atoms, made self-consistent at the one k-point (¼, ¼, ¼). Each run begins with a rough one in PBEsol, which in a charged cell gives a BRMIX warning, as it starts from neutral atoms. Every run is a single point at a structure that r²SCAN relaxed in our DFT code, in a cell that a learned potential had quenched. A defect's structure is a minimum from a search about one site. It needn't be the lowest there, nor its charge the stable one. The cell has one defect for about 100 O, and a uniform background cancels any charge. Its O are matched to the perfect film's by the least movement, which also names any vacant site, and a distance from the defect is from the nearest of that site and its H. r²SCAN and LAK are meta-GGAs, and HSE06 is a screened hybrid. A shift is a core electron's binding energy, as XPS sees it, less its element's mean in the perfect cell. An initial-state shift has no hole, and is that of the depth of r²SCAN's 1s level, for the metals too. A shift with the hole comes from the cost in total energy of taking an electron from one atom's O 1s, In 3d, Ga 2p or Zn 2p shell and out of the cell, while the valence electrons relax, without spin, and the atoms and the other core electrons are held. That cost less the 1s level's depth is set against its mean over eight O, or two atoms of that metal, drawn at random from the perfect cell, and the difference is added to the initial-state shift. A defect's cell is aligned with the perfect one on the levels of the half of the atoms that lie furthest from the defect. The atoms described are any hydroxyl's O, the nearest metal to any H on metal and, where electrons are trapped, the nearby metal or pair of metals whose spheres gain most s electrons in r²SCAN. Beside an H, those must also match the metals that hold the electrons in our DFT code. If that leaves no O or no metal, the most changed one is added, which is that within 4 Å whose 1s level the defect moves most, up or down. In, Ga and Zn count as bonded to O within 2.65, 2.35 and 2.5 Å, and to H within 2.45, 2.2 and 2.25, and H to O within 1.3.", "film's_making": "The film is modelled by 7 cubic, periodic and stoichiometric cells of 162 atoms, with no surface and no hydrogen of their own. A learned potential cooled each from a melt, at 10 K/ps from 1,900 to 700 K, at no pressure. 3 more of this film's cells were dropped for beginning to crystallise. r²SCAN relaxed the cells to zero pressure, though a cube keeps a shear stress of about 1 GPa, and aged them: it put a vacancy (neutral, and +2) or a proton at each O, or a hydride beside each metal atom, relaxed, undid that and relaxed again, and kept any form that was over 0.04 eV lower with no O–O or metal–metal bond. A wider search can still find lower ones. A sputtered or ALD film isn't made so, and its structure may differ.", "known_errors": "An initial-state shift can have the wrong sign beside a defect: in our first 450 or so defects, r²SCAN's hole added 0.4 to 1.0 eV at a hydroxyl, and took 0.3 to 1.0 eV from a metal with trapped electrons, 0.2 ± 0.1 from a hydride's metal and 0.1 ± 0.2 from an O beside a vacancy. Beside a charged defect that was alone, with no free carriers, the shifts would be roughly 0.2 eV higher for each positive charge and lower for each negative one, which can be 100% of them, and that isn't added. The few drawn atoms leave the zero of the shifts with a hole unsure by about 0.04 eV, or 8% of a shift of 0.5 eV. In five defects' cells, a cutoff of 600 eV or four k-points moved r²SCAN's shifts by at most 0.01 eV, or 2% of their mean size. Between gases, such shifts were within about 5% of those of PySCF with all electrons, though each metal had only two or three gases. No larger cell was tried, and no second code has repeated a film.", "lab_check": "Against hydroxyls' measured O 1s shifts in eight crystalline hydroxides and oxyhydroxides, r²SCAN's were 14% (0.16 eV) off on average, mostly too small, which passes our bar of 25%. LAK's and HSE06's were 12% off. In amorphous InGaZnO₄, ZnGa₂O₄ and ZnAl₂O₄, seven separations of O 1s from a metal's line, less the same in that metal's own oxide, were 92% (0.23 eV) off in r²SCAN, which misses that bar, though the sources themselves scatter by 0.1 to 0.3 eV. The shifts of metal–metal bonds in GaSe and InSe had the right sign and were 33% too small, but are too few for a test. No shift at a vacancy or a hydride was checked.", "series": "XPS shifts: added H atoms in amorphous In–Ga–Zn oxide (In:Ga:Zn = 2:1:3)", "cell": {"name": "cell 7, site 72", "atoms_with_no_defect": "In24 Ga12 Zn36 O90", "side_Å": 12.76, "film's_density_g/cm³": 6.06}, "charge": "+1", "hydrogen_is": "a hydroxyl", "atoms_within_4_Å_of_the_defect_or_described_below,_by_their_numbers_in_this_cell,_xyz_in_Å": "H 162: 0.00 0.00 0.00; O 154: -0.63 -0.67 -0.43; O 131: 1.09 0.57 1.05; Ga 31: 0.33 -2.22 0.14; Zn 38: -2.09 -0.19 1.18; Zn 37: 2.60 0.08 -0.20; O 155: -2.01 1.61 0.51; O 153: 1.93 -1.83 -0.63; Ga 25: 0.77 0.20 2.79; In 10: -0.88 -0.58 -2.71; In 3: -1.30 2.29 -1.36; Zn 59: 1.41 2.49 1.03; O 85: 0.66 2.89 -0.79; O 107: -0.95 -0.47 2.93; O 73: 2.65 0.67 -2.00; O 72: 0.06 -3.01 1.76; O 140: -0.09 1.47 -3.16; O 81: -2.61 0.87 -2.30; O 82: -2.69 -2.09 1.20; O 90: 0.04 -3.64 -1.03; O 128: 0.70 -1.86 -3.30; O 108: -2.34 -2.18 -2.22", "atoms": [{"line": "O 1s of atom 154", "is": "a hydroxyl's O", "neighbours_(and_how_many_O_each_metal_has)": "Ga at 1.91 Å (4 O), Zn at 2.23 Å (5 O), In at 2.30 Å (6 O); H at 1.012 Å", "from_the_defect_Å": 1.01, "in_the_perfect_film": "Ga at 1.82 Å (4 O), Zn at 1.96 Å (4 O), In at 2.12 Å (6 O)", "moved_from_there_Å": 0.23, "initial-state_shift_in_r²SCAN_eV": 1.2, "of_which_the_change_from_the_perfect_film_eV": 1.52, "shift_with_the_hole_eV": {"r²SCAN": 1.71, "LAK": 1.84, "HSE06": 1.75}}, {"line": "Ga 2p of atom 31", "is": "the most changed metal within 4 Å", "neighbours": "O at 1.82, 1.82, 1.87 and 1.91 Å; nearest metal Ga at 2.89 Å", "from_the_defect_Å": 2.25, "in_the_perfect_film": "O at 1.82, 1.84, 1.84 and 1.90 Å; nearest metal Ga at 2.85 Å", "moved_from_there_Å": 0.1, "initial-state_shift_in_r²SCAN_eV": 0.31, "of_which_the_change_from_the_perfect_film_eV": 0.44, "shift_with_the_hole_eV": {"r²SCAN": 0.34, "LAK": 0.35, "HSE06": 0.33}}], "other_atoms_within_4_Å": {"columns": "the atom (and its neighbours), its distance from the defect in Å, its initial-state shift in r²SCAN, and the change in that from the perfect film, in eV", "rows": ["O 131 (GaZn2) 1.62 0.19 0.42", "Zn 38 (5 O, was 4 O) 2.41 0.23 0.24", "Zn 37 (5 O, was 4 O) 2.61 -0.56 0.09", "O 155 (InZn2) 2.63 -0.33 0.07", "O 153 (Ga2Zn2) 2.73 -0.53 0.00", "Ga 25 (4 O) 2.91 -0.05 0.15", "In 10 (6 O) 2.91 0.59 0.36", "In 3 (5 O) 2.97 0.20 0.11", "Zn 59 (4 O) 3.04 0.01 0.14", "O 85 (In2Zn2) 3.07 0.44 0.06", "O 107 (InGaZn2) 3.12 0.27 -0.06", "O 73 (InZn2) 3.39 -0.62 0.05", "O 72 (In2GaZn, was InGaZn) 3.48 0.28 0.22", "O 140 (In3Zn) 3.49 0.09 0.13", "O 81 (In3Ga) 3.58 0.29 0.11", "O 82 (In2Zn2) 3.61 0.21 0.05", "O 90 (Ga2Zn2) 3.79 0.29 0.25", "O 128 (InGaZn) 3.85 0.16 0.18", "O 108 (InZn3) 3.89 0.40 0.28"]}, "initial-state_shifts_in_r²SCAN_of_the_cell's_89_O_other_than_a_hydroxyl's": {"mean_change_from_the_perfect_film_of_the_13_within_4_Å_eV": 0.14, "greatest_eV": {"here": 0.9, "at_the_same_sites_in_the_perfect_film": 0.89}, "number_over_+0.8_eV": {"here": 1, "at_the_same_sites_in_the_perfect_film": 1}}, "rough_addition_to_the_shifts_beside_the_defect_if_it_were_alone,_with_no_background_or_free_carriers,_as_a_point_charge_in_the_film's_calculated_static_permittivity_eV": 0.18, "mean_seconds_for_one_hole_on_16_vCPUs,_with_the_last_two_starting_from_r²SCAN's_orbitals": {"the start in PBEsol": 276, "r²SCAN": 495, "LAK": 578, "HSE06": 2904}, "run_times": ["r²SCAN ground state, with core levels and field gradients, in VASP, 2 runs (162 to 163 atoms): 465 to 680 s each on 16 vCPUs (AMD EPYC, Intel Xeon).", "single points with a core hole in r²SCAN, then LAK, then HSE06, in VASP, 2 runs (163 atoms): 4,143 to 4,368 s each on 16 vCPUs (AMD EPYC).", "LAK ground state, with core levels and field gradients, in VASP (163 atoms): 698 s on 16 vCPUs (AMD EPYC).", "HSE06 ground state, with core levels and field gradients, in VASP (163 atoms): 3,557 s on 16 vCPUs (AMD EPYC)."]}